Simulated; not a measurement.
{"formula": "LaNiRuSi2", "space_group": "I-4m2", "property": "Bader charges", "method": {"name": "r²SCAN, with Bader's analysis of the density", "program": "our DFT code", "known_error": "In our tests on over 100 crystals, our DFT code's and VASP's mean charges of an element differed by 0.01 e in the median, and by about 0.3 e at most, in perchlorates, where our DFT code's match a calculation with all the electrons."}, "notes": ["A Bader charge is not an oxidation state: in a salt it's usually smaller, and in an alloy it also counts how the atoms share the space.", "Our own script averages the atoms' charges, and gives any maximum of the density on a bond between two like atoms of a non-metal or metalloid to those atoms.", "Electrons between the atoms, as in an electride, count as an atom's unless the density has a maximum there."], "structure": {"cell": {"a": 4.035, "c": 10.475}, "sites": [["La", "2a", 0, 0, 0], ["Ni", "2c", 0, 0.5, 0.25], ["Ru", "2d", 0, 0.5, 0.75], ["Si", "4e", 0, 0, 0.3661]], "relaxed_in": "r²SCAN", "starting_structure": "a calculated one from the Alexandria database"}, "values": {"mean_charges_e": {"La": 1.52, "Ni": -0.39, "Ru": -1.11, "Si": -0.01}, "mean_basin_volumes_Å3": {"La": 20.4, "Ni": 13.8, "Ru": 19.6, "Si": 15.7}}, "ground_state": {"method": "r²SCAN", "program": "our DFT code", "energy_above_hull_meV_per_atom": 36, "magnetic_order": "none"}, "run_times": {"this_property": ["Our DFT code, r²SCAN single point with Bader charges (5 atoms, 972 k-points): 25 s on 4 vCPUs (AMD EPYC)."]}}